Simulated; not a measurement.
{"material": "ScNiSi on Si(111)", "family": "metallic compounds on silicon and germanium", "design": {"semiconductor": "Si", "face": "(111)", "contact": "ScNiSi"}, "name": "ScNiSi on Si(111)", "semiconductor": "Si", "semiconductor_face": "(111)", "contact": "ScNiSi", "contact_structure": "relaxed from COD 1523283", "contact_space_group": "Pnma", "spin": "none, so any magnetic order is left out", "terminating_element": null, "segregated_element": null, "method": "Periodic cells of alternating semiconductor and contact, each with two interfaces and its own orientation of the contact, which takes the strain. The learned potential PET-MAD chose each cell's endings and arrangement. Our DFT code then relaxed all but the semiconductor's middle in r²SCAN (PAW, 480 eV). A barrier joins r²SCAN's Fermi level to the bulk's HSE06 band edges through the electrostatic potential in that middle, with spin–orbit coupling in the valence edge. It and the interface energy are means of the cell's two interfaces. The interface energy is against the bulk semiconductor and the strained contact, whose strain energy is the learned potential's, at the chemical potentials given, which are in the middle of any range that is left free, and against the pure element for any added atoms. That with no reservoir has each cell at the potentials that favour it least, of those that the two crystals allow. A relaxation has settled once its forces are under 0.12 eV/Å and the next step promises under 0.03 eV, or once they are under 0.35 eV/Å and two steps have gained under 0.03 eV.", "check_against_measurements": {"summary": "This method failed its comparison with measurements on such contacts. Against published barriers of 12 compound contacts on Si and Ge, half of them sputtered nitrides and most with one reading, it was 0.30 eV off (root mean square). The difference between two contacts was 0.36 eV off, which is worse than the 0.26 eV of predicting none, and had the right sign in only 7 of 18 pairs that differ by 0.2 eV or more. Three of the nitrides, including the worst miss, had an amorphous layer at the interface, which the calculation lacks, but it fails without them too. SiGe and interface energies are unchecked. So these values are this method's, and aren't known to be a real contact's.", "properties": {}}, "notes": ["every interface is clean and at 0 K; the search lets the outer 3 to 4 Å of each crystal mix, which for a reactive metal can take up most or all of the contact, as that may be only 11 Å thick", "the search is short and can miss the lowest arrangement, and the barriers have no image lowering or band bending", "the k-mesh is shifted to leave out the zone's centre, so states at a band's very edge aren't sampled; a negative barrier means that the Fermi level lies in the band, and its size is rough", "VASP supplied the band edges' small steps from the k-mesh to the true extrema, and the spin–orbit shift"], "caution": "Some of these results are doubtful; see the notes after them.", "electron_barrier_eV": 0.14, "hole_barrier_eV": 0.98, "hse06_band_gap_eV": 1.12, "interface_energy_J_per_m2": 0.64, "interface_energy_with_no_reservoir_J_per_m2": 1.39, "values_are": "means over the cells", "cells_without_a_result": 0, "barrier_standard_error_eV": 0.07, "barrier_standard_error_is": "from the 0.14 eV by which such a contact's cells usually scatter", "chemical_potentials_against_the_elements_eV": {"Si": 0.0, "Sc": -1.38, "Ni": -1.38}, "cells": [{"contact_face": "(100)", "contact_strains_percent": [-3.5, -3.6], "area_angstrom2": 51.3, "formula": "Ni16Sc20Si80", "electron_barrier_eV": 0.02, "hole_barrier_eV": 1.09, "interface_energy_J_per_m2": 0.34, "k_mesh": [4, 4, 1], "largest_force_eV_per_angstrom": 0.061, "relaxation_settled": true, "thickest_mixed_layer_angstrom": 0.0, "contact_atoms": 52, "contact_atoms_over_3.6_angstrom_from_the_semiconductors": 40, "structure_from_the_learned_potential": {"lattice_angstrom": [[7.693, 0.0, 0.0], [-3.846, 6.662, 0.0], [1.903, 3.177, 39.639]], "species": ["Ni", "Ni", "Si", "Si", "Si", "Si", "Ni", "Ni", "Sc", "Sc", "Sc", "Sc", "Si", "Si", "Si", "Si", "Si", "Si", "Si", "Si", "Si", "Si", "Si", "Si", "Si", "Si", "Si", "Si", "Si", "Si", "Si", "Si", "Si", "Si", "Si", "Si", "Si", "Si", "Si", "Si", "Si", "Si", "Si", "Si", "Si", "Si", "Si", "Si", "Si", "Si", "Si", "Si", "Si", "Si", "Si", "Si", "Si", "Si", "Si", "Si", "Si", "Si", "Si", "Si", "Si", "Si", "Si", "Si", "Si", "Si", "Si", "Si", "Si", "Si", "Si", "Si", "Sc", "Sc", "Sc", "Sc", "Ni", "Ni", "Si", "Si", "Si", "Si", "Ni", "Ni", "Sc", "Sc", "Sc", "Sc", "Ni", "Ni", "Si", "Si", "Si", "Si", "Ni", "Ni", "Sc", "Sc", "Sc", "Sc", "Ni", "Ni", "Si", "Si", "Si", "Si", "Ni", "Ni", "Sc", "Sc", "Sc", "Sc"], "cartesian_positions_angstrom": [[0.011, 2.193, -15.492], [3.858, 2.193, -15.491], [5.781, 1.042, -15.116], [1.934, 1.042, -15.116], [3.857, 4.378, -14.652], [0.01, 4.378, -14.652], [1.934, 5.513, -14.172], [-1.912, 5.513, -14.172], [3.858, 0.282, -13.316], [0.011, 0.282, -13.316], [5.781, 3.052, -13.257], [1.935, 3.052, -13.257], [1.935, 5.55, -11.68], [-1.911, 5.551, -11.68], [3.86, 2.221, -11.342], [0.014, 2.221, -11.343], [3.859, 6.606, -10.613], [0.012, 6.605, -10.613], [-1.911, 3.39, -10.553], [1.936, 3.39, -10.553], [0.008, 6.642, -8.265], [3.854, 6.641, -8.265], [-1.917, 3.353, -8.22], [1.931, 3.353, -8.22], [5.777, 1.106, -7.488], [1.932, 1.106, -7.487], [0.007, 4.444, -7.444], [3.854, 4.444, -7.444], [1.923, 1.11, -5.104], [0.0, 4.442, -5.104], [5.77, 1.11, -5.104], [3.846, 4.442, -5.104], [3.846, 2.221, -4.318], [1.923, 5.552, -4.318], [0.0, 2.221, -4.318], [-1.923, 5.552, -4.318], [3.846, 2.221, -1.963], [1.923, 5.552, -1.963], [0.0, 2.221, -1.963], [-1.923, 5.552, -1.963], [-1.923, 3.331, -1.178], [-3.846, 6.662, -1.178], [1.923, 3.331, -1.178], [0.0, 6.662, -1.178], [-1.923, 3.331, 1.178], [-3.846, 6.662, 1.178], [1.923, 3.331, 1.178], [0.0, 6.662, 1.178], [0.0, 4.442, 1.963], [1.923, 1.11, 1.963], [3.846, 4.442, 1.963], [5.77, 1.11, 1.963], [0.0, 4.442, 4.318], [1.923, 1.11, 4.318], [3.846, 4.442, 4.318], [5.77, 1.11, 4.318], [1.923, 5.552, 5.104], [3.846, 2.221, 5.104], [-1.923, 5.552, 5.104], [0.0, 2.221, 5.104], [-0.005, 2.215, 7.442], [3.841, 2.215, 7.442], [1.919, 5.552, 7.485], [-1.927, 5.552, 7.484], [5.763, 3.308, 8.218], [1.917, 3.308, 8.218], [-0.004, 0.019, 8.261], [3.842, 0.019, 8.261], [1.908, 3.274, 10.55], [5.755, 3.273, 10.55], [-0.012, 0.056, 10.608], [3.834, 0.056, 10.608], [3.831, 4.439, 11.337], [-0.015, 4.439, 11.337], [1.909, 1.112, 11.672], [5.756, 1.112, 11.672], [1.907, 3.607, 13.258], [-1.939, 3.607, 13.258], [3.831, 6.382, 13.311], [-0.016, 6.382, 13.311], [1.908, 1.146, 14.171], [5.754, 1.146, 14.171], [-0.016, 2.28, 14.655], [3.83, 2.28, 14.655], [1.907, 5.618, 15.111], [-1.939, 5.618, 15.111], [-0.016, 4.467, 15.485], [3.83, 4.467, 15.485], [5.755, 2.843, 16.499], [1.909, 2.843, 16.499], [3.834, 0.302, 16.565], [-0.013, 0.302, 16.565], [1.909, 5.37, 17.528], [-1.937, 5.37, 17.528], [3.833, 4.211, 17.886], [-0.014, 4.211, 17.886], [5.756, 0.872, 18.448], [1.91, 0.872, 18.448], [3.831, 2.042, 18.811], [-0.015, 2.042, 18.811], [-1.936, 3.652, 19.769], [1.911, 3.652, 19.769], [-0.011, 6.187, 19.866], [3.835, 6.187, 19.866], [5.759, 1.134, 20.828], [1.912, 1.134, 20.828], [3.835, 2.304, 21.19], [-0.012, 2.304, 21.19], [1.912, 5.627, 21.749], [-1.935, 5.627, 21.749], [3.834, 4.472, 22.114], [-0.012, 4.472, 22.114], [5.76, 2.873, 23.072], [1.913, 2.872, 23.072], [3.837, 0.336, 23.139], [-0.01, 0.336, 23.139]]}, "structure_relaxed_in_r2scan": {"lattice_angstrom": [[7.693, 0.0, 0.0], [-3.846, 6.662, 0.0], [1.896, 3.172, 39.688]], "species": ["Ni", "Ni", "Si", "Si", "Si", "Si", "Ni", "Ni", "Sc", "Sc", "Sc", "Sc", "Si", "Si", "Si", "Si", "Si", "Si", "Si", "Si", "Si", "Si", "Si", "Si", "Si", "Si", "Si", "Si", "Si", "Si", "Si", "Si", "Si", "Si", "Si", "Si", "Si", "Si", "Si", "Si", "Si", "Si", "Si", "Si", "Si", "Si", "Si", "Si", "Si", "Si", "Si", "Si", "Si", "Si", "Si", "Si", "Si", "Si", "Si", "Si", "Si", "Si", "Si", "Si", "Si", "Si", "Si", "Si", "Si", "Si", "Si", "Si", "Si", "Si", "Si", "Si", "Sc", "Sc", "Sc", "Sc", "Ni", "Ni", "Si", "Si", "Si", "Si", "Ni", "Ni", "Sc", "Sc", "Sc", "Sc", "Ni", "Ni", "Si", "Si", "Si", "Si", "Ni", "Ni", "Sc", "Sc", "Sc", "Sc", "Ni", "Ni", "Si", "Si", "Si", "Si", "Ni", "Ni", "Sc", "Sc", "Sc", "Sc"], "cartesian_positions_angstrom": [[0.021, 2.186, -15.523], [3.867, 2.186, -15.523], [5.784, 1.027, -15.142], [1.938, 1.027, -15.142], [3.862, 4.367, -14.648], [0.015, 4.367, -14.648], [1.945, 5.503, -14.136], [-1.902, 5.503, -14.136], [3.858, 0.319, -13.343], [0.012, 0.319, -13.343], [5.776, 3.027, -13.27], [1.93, 3.027, -13.27], [1.943, 5.548, -11.707], [-1.903, 5.548, -11.707], [3.868, 2.196, -11.325], [0.022, 2.196, -11.325], [3.856, 6.578, -10.612], [0.01, 6.578, -10.611], [-1.91, 3.4, -10.543], [1.937, 3.4, -10.543], [0.01, 6.637, -8.264], [3.856, 6.637, -8.264], [-1.915, 3.352, -8.213], [1.931, 3.352, -8.213], [5.777, 1.106, -7.488], [1.931, 1.106, -7.488], [0.005, 4.444, -7.438], [3.852, 4.444, -7.438], [1.923, 1.11, -5.104], [0.0, 4.442, -5.104], [5.77, 1.11, -5.104], [3.846, 4.442, -5.104], [3.846, 2.221, -4.318], [1.923, 5.552, -4.318], [0.0, 2.221, -4.318], [-1.923, 5.552, -4.318], [3.846, 2.221, -1.963], [1.923, 5.552, -1.963], [0.0, 2.221, -1.963], [-1.923, 5.552, -1.963], [-1.923, 3.331, -1.178], [-3.846, 6.662, -1.178], [1.923, 3.331, -1.178], [0.0, 6.662, -1.178], [-1.923, 3.331, 1.178], [-3.846, 6.662, 1.178], [1.923, 3.331, 1.178], [0.0, 6.662, 1.178], [0.0, 4.442, 1.963], [1.923, 1.11, 1.963], [3.846, 4.442, 1.963], [5.77, 1.11, 1.963], [0.0, 4.442, 4.318], [1.923, 1.11, 4.318], [3.846, 4.442, 4.318], [5.77, 1.11, 4.318], [1.923, 5.552, 5.104], [3.846, 2.221, 5.104], [-1.923, 5.552, 5.104], [0.0, 2.221, 5.104], [-0.006, 2.216, 7.436], [3.841, 2.216, 7.436], [1.915, 5.554, 7.486], [-1.931, 5.554, 7.486], [5.761, 3.308, 8.207], [1.914, 3.308, 8.207], [-0.01, 0.024, 8.259], [3.836, 0.024, 8.259], [1.91, 3.258, 10.535], [5.756, 3.258, 10.535], [-0.009, 0.081, 10.604], [3.837, 0.081, 10.604], [3.825, 4.463, 11.316], [-0.022, 4.463, 11.316], [1.904, 1.111, 11.698], [5.75, 1.111, 11.698], [1.916, 3.633, 13.258], [-1.93, 3.633, 13.258], [3.834, 6.34, 13.331], [-0.012, 6.34, 13.331], [1.902, 1.156, 14.124], [5.748, 1.156, 14.124], [-0.015, 2.293, 14.633], [3.831, 2.293, 14.633], [1.909, 5.632, 15.127], [-1.938, 5.632, 15.127], [-0.021, 4.474, 15.507], [3.826, 4.474, 15.507], [5.754, 2.844, 16.485], [1.907, 2.844, 16.485], [3.834, 0.315, 16.581], [-0.012, 0.315, 16.581], [1.908, 5.39, 17.539], [-1.939, 5.39, 17.539], [3.834, 4.223, 17.89], [-0.013, 4.223, 17.89], [5.764, 0.876, 18.472], [1.918, 0.876, 18.472], [3.841, 2.058, 18.804], [-0.005, 2.058, 18.804], [-1.937, 3.641, 19.772], [1.91, 3.641, 19.772], [-0.013, 6.191, 19.896], [3.834, 6.191, 19.896], [5.749, 1.113, 20.863], [1.902, 1.113, 20.863], [3.826, 2.294, 21.197], [-0.021, 2.294, 21.197], [1.909, 5.609, 21.778], [-1.937, 5.609, 21.778], [3.835, 4.444, 22.133], [-0.011, 4.444, 22.133], [5.755, 2.856, 23.088], [1.909, 2.856, 23.088], [3.835, 0.326, 23.186], [-0.011, 0.326, 23.186]]}}, {"contact_face": "(001)", "contact_strains_percent": [3.9, -3.5], "area_angstrom2": 51.3, "formula": "Ni15Sc16Si73", "electron_barrier_eV": 0.29, "hole_barrier_eV": 0.83, "interface_energy_J_per_m2": 0.64, "rough_electron_barriers_at_the_semiconductors_upper_and_lower_faces_from_the_field_in_its_middle_eV": [0.45, 0.12], "depth_of_the_deepest_atom_whose_bonding_differs_from_the_bulks_angstrom": 3.9, "k_mesh": [4, 4, 1], "largest_force_eV_per_angstrom": 0.077, "relaxation_settled": true, "thickest_mixed_layer_angstrom": 0.6, "contact_atoms": 45, "contact_atoms_over_3.6_angstrom_from_the_semiconductors": 28, "structure_from_the_learned_potential": {"lattice_angstrom": [[7.693, 0.0, 0.0], [-3.846, 6.662, 0.0], [-1.122, -2.863, 35.674]], "species": ["Si", "Si", "Ni", "Ni", "Ni", "Ni", "Si", "Si", "Sc", "Sc", "Sc", "Sc", "Si", "Si", "Si", "Ni", "Si", "Si", "Si", "Si", "Si", "Si", "Si", "Si", "Si", "Si", "Si", "Si", "Si", "Si", "Si", "Si", "Si", "Si", "Si", "Si", "Si", "Si", "Si", "Si", "Si", "Si", "Si", "Si", "Si", "Si", "Si", "Si", "Si", "Si", "Si", "Si", "Si", "Si", "Si", "Si", "Si", "Si", "Si", "Si", "Si", "Si", "Si", "Si", "Si", "Si", "Si", "Si", "Si", "Si", "Si", "Si", "Ni", "Ni", "Si", "Si", "Sc", "Sc", "Sc", "Sc", "Si", "Si", "Ni", "Ni", "Ni", "Ni", "Si", "Si", "Sc", "Sc", "Sc", "Sc", "Si", "Si", "Ni", "Ni", "Ni", "Ni", "Si", "Si", "Sc", "Sc", "Sc", "Sc"], "cartesian_positions_angstrom": [[1.311, 5.188, -13.615], [3.23, 1.863, -13.614], [-0.764, 4.047, -13.246], [1.204, 0.637, -13.246], [-0.109, 6.592, -12.412], [1.837, 3.274, -12.403], [-0.172, 2.115, -12.212], [-2.122, 5.43, -11.978], [4.807, 2.818, -11.513], [2.93, 6.075, -11.515], [1.871, 1.083, -10.386], [-0.047, 4.4, -10.384], [4.556, 0.402, -10.371], [2.625, 3.732, -10.312], [-0.898, 1.695, -9.998], [4.609, 4.877, -9.737], [3.813, 6.633, -8.431], [5.729, 3.31, -8.433], [-0.042, 6.637, -8.201], [1.812, 3.267, -8.181], [3.767, 4.392, -7.52], [5.745, 1.094, -7.451], [1.831, 1.047, -7.435], [-0.102, 4.392, -7.435], [1.923, 1.11, -5.104], [0.0, 4.442, -5.104], [5.77, 1.11, -5.104], [3.846, 4.442, -5.104], [3.846, 2.221, -4.318], [1.923, 5.552, -4.318], [0.0, 2.221, -4.318], [-1.923, 5.552, -4.318], [3.846, 2.221, -1.963], [1.923, 5.552, -1.963], [0.0, 2.221, -1.963], [-1.923, 5.552, -1.963], [-1.923, 3.331, -1.178], [-3.846, 6.662, -1.178], [1.923, 3.331, -1.178], [0.0, 6.662, -1.178], [-1.923, 3.331, 1.178], [-3.846, 6.662, 1.178], [1.923, 3.331, 1.178], [0.0, 6.662, 1.178], [0.0, 4.442, 1.963], [1.923, 1.11, 1.963], [3.846, 4.442, 1.963], [5.77, 1.11, 1.963], [0.0, 4.442, 4.318], [1.923, 1.11, 4.318], [3.846, 4.442, 4.318], [5.77, 1.11, 4.318], [1.923, 5.552, 5.104], [3.846, 2.221, 5.104], [-1.923, 5.552, 5.104], [0.0, 2.221, 5.104], [0.002, 2.223, 7.441], [-1.921, 5.554, 7.44], [1.887, 5.531, 7.489], [3.81, 2.2, 7.489], [5.764, 3.33, 8.176], [-3.852, 6.661, 8.176], [1.891, 3.312, 8.314], [-0.032, 6.644, 8.314], [0.135, 0.085, 10.498], [-1.788, 3.416, 10.498], [1.982, 3.369, 10.705], [3.906, 0.038, 10.705], [5.889, 1.186, 11.242], [3.966, 4.517, 11.242], [0.029, 4.462, 11.606], [1.952, 1.13, 11.606], [1.144, 2.884, 12.884], [-0.779, 6.215, 12.884], [3.136, 4.032, 13.361], [5.059, 0.701, 13.361], [-1.878, 3.357, 13.418], [0.045, 0.026, 13.417], [0.911, 4.968, 14.508], [2.834, 1.637, 14.508], [0.198, 2.335, 15.033], [-1.725, 5.666, 15.033], [3.963, 4.509, 15.427], [5.886, 1.178, 15.427], [0.763, 0.441, 16.23], [-1.16, 3.772, 16.232], [2.555, 5.916, 16.608], [4.478, 2.584, 16.61], [1.855, 3.29, 17.182], [-0.068, 6.621, 17.183], [6.666, 1.628, 18.013], [4.742, 4.96, 18.013], [1.578, 0.909, 18.566], [-0.341, 4.243, 18.567], [1.748, 5.45, 18.889], [3.665, 2.116, 18.887], [0.996, 2.791, 19.784], [-0.93, 6.128, 19.784], [5.004, 0.669, 20.109], [3.082, 3.998, 20.109], [3.767, 6.617, 20.66], [5.694, 3.288, 20.652], [0.856, 4.936, 21.476], [2.819, 1.628, 21.501]]}, "structure_relaxed_in_r2scan": {"lattice_angstrom": [[7.693, 0.0, 0.0], [-3.846, 6.662, 0.0], [-1.09, -2.842, 35.622]], "species": ["Si", "Si", "Ni", "Ni", "Ni", "Ni", "Si", "Si", "Sc", "Sc", "Sc", "Sc", "Si", "Si", "Si", "Ni", "Si", "Si", "Si", "Si", "Si", "Si", "Si", "Si", "Si", "Si", "Si", "Si", "Si", "Si", "Si", "Si", "Si", "Si", "Si", "Si", "Si", "Si", "Si", "Si", "Si", "Si", "Si", "Si", "Si", "Si", "Si", "Si", "Si", "Si", "Si", "Si", "Si", "Si", "Si", "Si", "Si", "Si", "Si", "Si", "Si", "Si", "Si", "Si", "Si", "Si", "Si", "Si", "Si", "Si", "Si", "Si", "Ni", "Ni", "Si", "Si", "Sc", "Sc", "Sc", "Sc", "Si", "Si", "Ni", "Ni", "Ni", "Ni", "Si", "Si", "Sc", "Sc", "Sc", "Sc", "Si", "Si", "Ni", "Ni", "Ni", "Ni", "Si", "Si", "Sc", "Sc", "Sc", "Sc"], "cartesian_positions_angstrom": [[1.273, 5.158, -13.602], [3.185, 1.85, -13.594], [-0.812, 4.024, -13.271], [1.148, 0.599, -13.264], [-0.105, 6.593, -12.428], [1.861, 3.294, -12.388], [-0.153, 2.135, -12.217], [-2.106, 5.437, -11.963], [4.815, 2.791, -11.526], [2.908, 6.098, -11.536], [1.885, 1.125, -10.396], [-0.007, 4.398, -10.4], [4.536, 0.395, -10.38], [2.668, 3.753, -10.316], [-0.883, 1.7, -10.008], [4.64, 4.891, -9.754], [3.803, 6.62, -8.45], [5.726, 3.303, -8.441], [-0.056, 6.624, -8.215], [1.822, 3.267, -8.187], [3.761, 4.385, -7.512], [5.735, 1.087, -7.445], [1.818, 1.043, -7.44], [-0.105, 4.38, -7.437], [1.923, 1.11, -5.104], [0.0, 4.442, -5.104], [5.77, 1.11, -5.104], [3.846, 4.442, -5.104], [3.846, 2.221, -4.318], [1.923, 5.552, -4.318], [0.0, 2.221, -4.318], [-1.923, 5.552, -4.318], [3.846, 2.221, -1.963], [1.923, 5.552, -1.963], [0.0, 2.221, -1.963], [-1.923, 5.552, -1.963], [-1.923, 3.331, -1.178], [-3.846, 6.662, -1.178], [1.923, 3.331, -1.178], [0.0, 6.662, -1.178], [-1.923, 3.331, 1.178], [-3.846, 6.662, 1.178], [1.923, 3.331, 1.178], [0.0, 6.662, 1.178], [0.0, 4.442, 1.963], [1.923, 1.11, 1.963], [3.846, 4.442, 1.963], [5.77, 1.11, 1.963], [0.0, 4.442, 4.318], [1.923, 1.11, 4.318], [3.846, 4.442, 4.318], [5.77, 1.11, 4.318], [1.923, 5.552, 5.104], [3.846, 2.221, 5.104], [-1.923, 5.552, 5.104], [0.0, 2.221, 5.104], [-0.004, 2.213, 7.441], [-1.927, 5.544, 7.44], [1.881, 5.526, 7.488], [3.805, 2.194, 7.488], [5.756, 3.319, 8.178], [-3.86, 6.65, 8.178], [1.881, 3.306, 8.31], [-0.042, 6.637, 8.31], [0.144, 0.091, 10.503], [-1.779, 3.422, 10.503], [1.967, 3.364, 10.698], [3.89, 0.032, 10.698], [5.871, 1.182, 11.242], [3.948, 4.513, 11.242], [0.022, 4.469, 11.621], [1.946, 1.139, 11.621], [1.123, 2.879, 12.919], [-0.8, 6.21, 12.918], [3.13, 4.041, 13.379], [5.053, 0.71, 13.378], [-1.899, 3.348, 13.438], [0.024, 0.017, 13.437], [0.911, 4.975, 14.524], [2.834, 1.643, 14.523], [0.176, 2.328, 15.055], [-1.746, 5.66, 15.054], [3.943, 4.499, 15.447], [5.865, 1.166, 15.448], [0.825, 0.481, 16.276], [-1.093, 3.817, 16.28], [2.602, 5.947, 16.599], [4.526, 2.617, 16.596], [1.889, 3.316, 17.185], [-0.032, 6.645, 17.187], [6.701, 1.647, 18.012], [4.775, 4.982, 18.013], [1.624, 0.942, 18.573], [-0.296, 4.272, 18.57], [1.795, 5.492, 18.837], [3.712, 2.154, 18.827], [0.961, 2.775, 19.796], [-0.965, 6.111, 19.797], [4.98, 0.668, 20.078], [3.06, 3.989, 20.076], [3.763, 6.607, 20.638], [5.687, 3.296, 20.624], [0.86, 4.94, 21.442], [2.826, 1.632, 21.474]]}}, {"contact_face": "(011)", "contact_strains_percent": [3.9, -3.6], "area_angstrom2": 51.3, "formula": "Ni16Sc20Si80", "electron_barrier_eV": 0.18, "hole_barrier_eV": 0.94, "interface_energy_J_per_m2": 0.7, "k_mesh": [4, 4, 1], "largest_force_eV_per_angstrom": 0.034, "relaxation_settled": true, "thickest_mixed_layer_angstrom": 0.0, "contact_atoms": 52, "contact_atoms_over_3.6_angstrom_from_the_semiconductors": 40, "structure_from_the_learned_potential": {"lattice_angstrom": [[0.0, 6.662, 0.0], [-7.693, 0.0, 0.0], [1.791, 2.431, 40.247]], "species": ["Ni", "Ni", "Si", "Si", "Si", "Si", "Ni", "Ni", "Sc", "Sc", "Sc", "Sc", "Si", "Si", "Si", "Si", "Si", "Si", "Si", "Si", "Si", "Si", "Si", "Si", "Si", "Si", "Si", "Si", "Si", "Si", "Si", "Si", "Si", "Si", "Si", "Si", "Si", "Si", "Si", "Si", "Si", "Si", "Si", "Si", "Si", "Si", "Si", "Si", "Si", "Si", "Si", "Si", "Si", "Si", "Si", "Si", "Si", "Si", "Si", "Si", "Si", "Si", "Si", "Si", "Si", "Si", "Si", "Si", "Si", "Si", "Si", "Si", "Si", "Si", "Si", "Si", "Sc", "Sc", "Sc", "Sc", "Ni", "Ni", "Si", "Si", "Si", "Si", "Ni", "Ni", "Sc", "Sc", "Sc", "Sc", "Ni", "Ni", "Si", "Si", "Si", "Si", "Ni", "Ni", "Sc", "Sc", "Sc", "Sc", "Ni", "Ni", "Si", "Si", "Si", "Si", "Ni", "Ni", "Sc", "Sc", "Sc", "Sc"], "cartesian_positions_angstrom": [[-3.839, 1.772, -15.608], [-7.687, 2.512, -15.6], [-3.813, 5.724, -15.454], [-7.664, 5.141, -15.43], [-1.956, 2.488, -14.42], [-5.811, 1.794, -14.411], [-5.77, 5.846, -14.087], [-1.932, 5.081, -14.061], [-0.232, 0.461, -13.428], [-4.092, 3.774, -13.41], [-3.63, 0.51, -13.268], [-7.484, 3.749, -13.178], [-5.752, 5.623, -11.731], [-1.924, 5.43, -11.7], [-3.818, 2.19, -11.205], [-0.011, 2.098, -11.192], [-5.768, 3.35, -10.631], [-0.004, 6.511, -10.621], [-3.824, 6.564, -10.596], [-1.9, 3.32, -10.532], [-5.769, 3.383, -8.267], [-7.689, 6.631, -8.263], [-3.838, 6.642, -8.248], [-1.912, 3.375, -8.204], [-5.769, 1.132, -7.508], [-1.913, 1.122, -7.489], [-3.846, 4.444, -7.438], [-7.68, 4.446, -7.43], [-5.77, 1.11, -5.104], [0.0, 4.442, -5.104], [-1.923, 1.11, -5.104], [-3.846, 4.442, -5.104], [-3.846, 2.221, -4.318], [-5.77, 5.552, -4.318], [0.0, 2.221, -4.318], [-1.923, 5.552, -4.318], [-3.846, 2.221, -1.963], [-5.77, 5.552, -1.963], [0.0, 2.221, -1.963], [-1.923, 5.552, -1.963], [-1.923, 3.331, -1.178], [-3.846, 6.662, -1.178], [-5.77, 3.331, -1.178], [0.0, 6.662, -1.178], [-1.923, 3.331, 1.178], [-3.846, 6.662, 1.178], [-5.77, 3.331, 1.178], [0.0, 6.662, 1.178], [0.0, 4.442, 1.963], [-1.923, 1.11, 1.963], [-3.846, 4.442, 1.963], [-5.77, 1.11, 1.963], [0.0, 4.442, 4.318], [-1.923, 1.11, 4.318], [-3.846, 4.442, 4.318], [-5.77, 1.11, 4.318], [-5.77, 5.552, 5.104], [0.0, 2.221, 5.104], [-1.923, 5.552, 5.104], [-3.846, 2.221, 5.104], [-1.935, 5.546, 7.428], [-5.769, 5.547, 7.436], [-0.01, 2.204, 7.488], [-3.845, 2.195, 7.506], [-0.012, 6.614, 8.204], [-5.776, 3.349, 8.242], [-1.925, 3.362, 8.257], [-3.847, 6.607, 8.264], [-0.025, 0.013, 10.531], [-5.792, 3.431, 10.589], [-1.921, 3.483, 10.613], [-3.849, 6.643, 10.625], [-1.915, 1.234, 11.179], [-5.798, 1.142, 11.194], [-7.696, 4.561, 11.693], [-3.866, 4.373, 11.722], [-2.131, 6.248, 13.168], [-5.988, 2.824, 13.262], [-5.536, 6.223, 13.402], [-1.703, 2.875, 13.418], [-7.694, 4.913, 14.056], [-3.855, 4.156, 14.076], [-3.814, 1.538, 14.401], [-7.673, 0.848, 14.414], [-1.962, 4.853, 15.421], [-5.811, 4.271, 15.448], [-1.941, 0.822, 15.593], [-5.786, 1.561, 15.596], [-0.284, 2.808, 16.46], [-4.133, 6.282, 16.472], [-3.575, 2.95, 16.742], [-7.418, 6.141, 16.773], [-5.852, 4.002, 17.762], [-2.007, 5.09, 17.746], [-5.699, 1.523, 17.893], [-1.856, 0.918, 17.888], [-0.149, 4.233, 18.883], [-3.997, 4.859, 18.883], [-7.689, 1.793, 19.04], [-3.845, 0.642, 19.044], [-2.314, 2.816, 19.94], [-6.16, 6.281, 19.953], [-5.519, 2.948, 20.298], [-1.675, 6.147, 20.285], [-0.148, 3.97, 21.196], [-3.991, 5.123, 21.198], [-7.685, 1.532, 21.357], [-3.838, 0.902, 21.358], [-2.135, 4.243, 22.347], [-5.98, 4.844, 22.351], [-1.983, 1.762, 22.479], [-5.829, 0.676, 22.494], [-4.26, 2.815, 23.492], [-0.417, 6.285, 23.466], [-7.55, 2.957, 23.779], [-3.701, 6.146, 23.77]]}, "structure_relaxed_in_r2scan": {"lattice_angstrom": [[0.0, 6.662, 0.0], [-7.693, 0.0, 0.0], [1.793, 2.439, 40.276]], "species": ["Ni", "Ni", "Si", "Si", "Si", "Si", "Ni", "Ni", "Sc", "Sc", "Sc", "Sc", "Si", "Si", "Si", "Si", "Si", "Si", "Si", "Si", "Si", "Si", "Si", "Si", "Si", "Si", "Si", "Si", "Si", "Si", "Si", "Si", "Si", "Si", "Si", "Si", "Si", "Si", "Si", "Si", "Si", "Si", "Si", "Si", "Si", "Si", "Si", "Si", "Si", "Si", "Si", "Si", "Si", "Si", "Si", "Si", "Si", "Si", "Si", "Si", "Si", "Si", "Si", "Si", "Si", "Si", "Si", "Si", "Si", "Si", "Si", "Si", "Si", "Si", "Si", "Si", "Sc", "Sc", "Sc", "Sc", "Ni", "Ni", "Si", "Si", "Si", "Si", "Ni", "Ni", "Sc", "Sc", "Sc", "Sc", "Ni", "Ni", "Si", "Si", "Si", "Si", "Ni", "Ni", "Sc", "Sc", "Sc", "Sc", "Ni", "Ni", "Si", "Si", "Si", "Si", "Ni", "Ni", "Sc", "Sc", "Sc", "Sc"], "cartesian_positions_angstrom": [[-3.86, 1.765, -15.609], [-7.705, 2.501, -15.598], [-3.816, 5.719, -15.492], [-7.668, 5.146, -15.469], [-1.968, 2.455, -14.407], [-5.83, 1.79, -14.413], [-5.773, 5.862, -14.125], [-1.937, 5.037, -14.089], [-0.254, 0.447, -13.472], [-4.126, 3.758, -13.482], [-3.631, 0.502, -13.309], [-7.466, 3.729, -13.236], [-5.759, 5.618, -11.792], [-1.929, 5.403, -11.763], [-3.829, 2.188, -11.222], [-0.008, 2.088, -11.204], [-5.777, 3.345, -10.628], [-0.017, 6.484, -10.638], [-3.833, 6.542, -10.618], [-1.903, 3.311, -10.539], [-5.776, 3.379, -8.271], [-7.695, 6.626, -8.272], [-3.844, 6.64, -8.26], [-1.916, 3.373, -8.211], [-5.775, 1.124, -7.51], [-1.918, 1.116, -7.493], [-3.853, 4.44, -7.439], [-7.686, 4.441, -7.428], [-5.77, 1.11, -5.104], [0.0, 4.442, -5.104], [-1.923, 1.11, -5.104], [-3.846, 4.442, -5.104], [-3.846, 2.221, -4.318], [-5.77, 5.552, -4.318], [0.0, 2.221, -4.318], [-1.923, 5.552, -4.318], [-3.846, 2.221, -1.963], [-5.77, 5.552, -1.963], [0.0, 2.221, -1.963], [-1.923, 5.552, -1.963], [-1.923, 3.331, -1.178], [-3.846, 6.662, -1.178], [-5.77, 3.331, -1.178], [0.0, 6.662, -1.178], [-1.923, 3.331, 1.178], [-3.846, 6.662, 1.178], [-5.77, 3.331, 1.178], [0.0, 6.662, 1.178], [0.0, 4.442, 1.963], [-1.923, 1.11, 1.963], [-3.846, 4.442, 1.963], [-5.77, 1.11, 1.963], [0.0, 4.442, 4.318], [-1.923, 1.11, 4.318], [-3.846, 4.442, 4.318], [-5.77, 1.11, 4.318], [-5.77, 5.552, 5.104], [0.0, 2.221, 5.104], [-1.923, 5.552, 5.104], [-3.846, 2.221, 5.104], [-1.932, 5.551, 7.428], [-5.764, 5.554, 7.439], [-0.006, 2.214, 7.493], [-3.844, 2.206, 7.509], [-0.009, 6.621, 8.209], [-5.774, 3.354, 8.258], [-1.923, 3.366, 8.27], [-3.841, 6.615, 8.27], [-0.024, 0.018, 10.536], [-5.786, 3.449, 10.615], [-1.91, 3.507, 10.636], [-3.842, 6.646, 10.626], [-1.918, 1.241, 11.201], [-5.79, 1.142, 11.219], [-7.691, 4.588, 11.761], [-3.861, 4.373, 11.79], [-2.154, 6.262, 13.233], [-5.989, 2.827, 13.306], [-5.494, 6.233, 13.478], [-1.674, 2.882, 13.469], [-7.684, 4.954, 14.086], [-3.848, 4.129, 14.122], [-3.791, 1.538, 14.408], [-7.652, 0.874, 14.403], [-1.953, 4.844, 15.465], [-5.805, 4.272, 15.489], [-1.916, 0.828, 15.594], [-5.762, 1.563, 15.605], [-0.261, 2.797, 16.496], [-4.107, 6.292, 16.508], [-3.577, 2.954, 16.758], [-7.421, 6.144, 16.775], [-5.822, 4.062, 17.792], [-1.975, 5.028, 17.779], [-5.71, 1.568, 17.897], [-1.867, 0.874, 17.888], [-0.116, 4.208, 18.924], [-3.962, 4.889, 18.923], [-7.704, 1.717, 19.024], [-3.858, 0.718, 19.029], [-2.286, 2.8, 19.961], [-6.132, 6.297, 19.972], [-5.544, 2.967, 20.311], [-1.697, 6.132, 20.299], [-0.125, 4.051, 21.248], [-3.971, 5.05, 21.242], [-7.713, 1.559, 21.348], [-3.867, 0.879, 21.349], [-2.119, 4.2, 22.375], [-5.962, 4.894, 22.384], [-2.007, 1.705, 22.48], [-5.854, 0.739, 22.493], [-4.252, 2.814, 23.514], [-0.408, 6.285, 23.498], [-7.567, 2.97, 23.776], [-3.72, 6.138, 23.764]]}}, {"contact_face": "(110)", "contact_strains_percent": [1.9, -3.6], "area_angstrom2": 51.3, "formula": "Ni16Sc21Si81", "electron_barrier_eV": 0.07, "hole_barrier_eV": 1.05, "interface_energy_J_per_m2": 0.86, "depth_of_the_deepest_atom_whose_bonding_differs_from_the_bulks_angstrom": 3.9, "k_mesh": [4, 4, 1], "largest_force_eV_per_angstrom": 0.032, "relaxation_settled": true, "thickest_mixed_layer_angstrom": 0.9, "contact_atoms": 53, "contact_atoms_over_3.6_angstrom_from_the_semiconductors": 32, "structure_from_the_learned_potential": {"lattice_angstrom": [[0.0, 6.662, 0.0], [-7.693, 0.0, 0.0], [-3.089, -2.846, 40.075]], "species": ["Ni", "Si", "Si", "Ni", "Sc", "Sc", "Ni", "Si", "Si", "Ni", "Sc", "Sc", "Si", "Si", "Si", "Si", "Sc", "Sc", "Si", "Si", "Si", "Si", "Si", "Si", "Si", "Si", "Si", "Si", "Si", "Si", "Si", "Si", "Si", "Si", "Si", "Si", "Si", "Si", "Si", "Si", "Si", "Si", "Si", "Si", "Si", "Si", "Si", "Si", "Si", "Si", "Si", "Si", "Si", "Si", "Si", "Si", "Si", "Si", "Si", "Si", "Si", "Si", "Si", "Si", "Si", "Si", "Si", "Si", "Si", "Si", "Si", "Si", "Si", "Si", "Sc", "Si", "Si", "Si", "Si", "Si", "Sc", "Sc", "Ni", "Si", "Ni", "Si", "Sc", "Sc", "Si", "Ni", "Si", "Ni", "Sc", "Sc", "Ni", "Si", "Si", "Ni", "Sc", "Sc", "Ni", "Si", "Si", "Ni", "Sc", "Sc", "Ni", "Si", "Si", "Ni", "Sc", "Sc", "Ni", "Si", "Si", "Ni", "Sc", "Sc"], "cartesian_positions_angstrom": [[-2.136, 2.904, -14.454], [-6.187, 6.089, -14.331], [-2.837, 0.732, -14.033], [-6.899, 3.888, -13.94], [-3.898, 4.789, -13.427], [-0.122, 1.436, -13.235], [-4.985, 0.564, -12.712], [-1.347, 4.008, -12.592], [-5.51, 2.816, -12.435], [-2.029, 6.236, -12.192], [-6.782, 5.21, -11.631], [-2.962, 1.978, -11.578], [-4.236, 6.152, -10.853], [-0.684, 0.576, -10.659], [-0.516, 2.929, -10.523], [-4.591, 3.823, -10.442], [-5.93, 1.455, -10.147], [-2.053, 4.977, -9.907], [-3.925, 6.61, -8.397], [-0.069, 6.637, -8.358], [-5.703, 3.379, -8.251], [-1.819, 3.123, -8.204], [-7.666, 4.407, -7.468], [-3.763, 4.394, -7.454], [-5.797, 1.092, -7.467], [-1.989, 0.975, -7.44], [-5.77, 1.11, -5.104], [0.0, 4.442, -5.104], [-1.923, 1.11, -5.104], [-3.846, 4.442, -5.104], [-3.846, 2.221, -4.318], [-5.77, 5.552, -4.318], [0.0, 2.221, -4.318], [-1.923, 5.552, -4.318], [-3.846, 2.221, -1.963], [-5.77, 5.552, -1.963], [0.0, 2.221, -1.963], [-1.923, 5.552, -1.963], [-1.923, 3.331, -1.178], [-3.846, 6.662, -1.178], [-5.77, 3.331, -1.178], [0.0, 6.662, -1.178], [-1.923, 3.331, 1.178], [-3.846, 6.662, 1.178], [-5.77, 3.331, 1.178], [0.0, 6.662, 1.178], [0.0, 4.442, 1.963], [-1.923, 1.11, 1.963], [-3.846, 4.442, 1.963], [-5.77, 1.11, 1.963], [0.0, 4.442, 4.318], [-1.923, 1.11, 4.318], [-3.846, 4.442, 4.318], [-5.77, 1.11, 4.318], [-5.77, 5.552, 5.104], [0.0, 2.221, 5.104], [-1.923, 5.552, 5.104], [-3.846, 2.221, 5.104], [-3.877, 2.24, 7.446], [-0.011, 2.209, 7.469], [-1.9, 5.537, 7.47], [-5.781, 5.551, 7.471], [-3.83, 0.014, 8.157], [-1.943, 3.299, 8.239], [-5.803, 3.334, 8.274], [-7.688, 0.004, 8.297], [-3.795, -0.005, 10.474], [-1.984, 3.281, 10.596], [-5.818, 3.349, 10.655], [-7.673, 0.01, 10.691], [-3.872, 4.51, 11.331], [-5.639, 1.1, 11.383], [-0.118, 4.433, 11.428], [-1.97, 1.024, 11.529], [-7.658, 2.122, 13.085], [-3.627, 4.947, 13.634], [-1.287, 4.39, 13.642], [-5.188, 1.133, 13.728], [-1.795, 0.088, 13.896], [-5.48, 3.446, 13.982], [-6.854, 5.769, 14.759], [-2.949, 2.532, 14.806], [-3.897, 6.617, 15.133], [-0.388, 3.302, 15.562], [-0.878, 1.054, 15.728], [-4.713, 4.501, 15.954], [-5.796, 1.895, 16.374], [-2.015, 5.282, 16.56], [-3.092, 1.149, 17.128], [-6.848, 4.414, 17.131], [-7.474, 6.606, 17.462], [-3.706, 3.341, 17.592], [-0.885, 2.522, 18.148], [-4.82, 5.9, 18.26], [-1.923, 0.047, 18.825], [-5.851, 3.233, 18.836], [-2.574, 4.512, 19.222], [-6.53, 1.058, 19.292], [-3.625, 1.865, 19.854], [-7.601, 5.22, 19.897], [-4.651, 4.356, 20.502], [-0.933, 1.208, 20.583], [-5.348, 6.546, 20.925], [-1.627, 3.39, 21.029], [-6.381, 2.563, 21.563], [-2.664, 5.89, 21.634], [-7.398, 0.07, 22.203], [-3.699, 3.202, 22.296], [-0.404, 4.55, 22.616], [-4.4, 1.023, 22.727], [-1.439, 1.872, 23.31], [-5.413, 5.19, 23.352], [-2.472, 4.36, 23.897], [-6.454, 1.212, 24.004], [-3.168, 6.531, 24.339], [-7.165, 3.408, 24.41], [-4.204, 2.561, 25.024], [-0.469, 5.886, 25.037]]}, "structure_relaxed_in_r2scan": {"lattice_angstrom": [[0.0, 6.662, 0.0], [-7.693, 0.0, 0.0], [-3.091, -2.836, 40.057]], "species": ["Ni", "Si", "Si", "Ni", "Sc", "Sc", "Ni", "Si", "Si", "Ni", "Sc", "Sc", "Si", "Si", "Si", "Si", "Sc", "Sc", "Si", "Si", "Si", "Si", "Si", "Si", "Si", "Si", "Si", "Si", "Si", "Si", "Si", "Si", "Si", "Si", "Si", "Si", "Si", "Si", "Si", "Si", "Si", "Si", "Si", "Si", "Si", "Si", "Si", "Si", "Si", "Si", "Si", "Si", "Si", "Si", "Si", "Si", "Si", "Si", "Si", "Si", "Si", "Si", "Si", "Si", "Si", "Si", "Si", "Si", "Si", "Si", "Si", "Si", "Si", "Si", "Sc", "Si", "Si", "Si", "Si", "Si", "Sc", "Sc", "Ni", "Si", "Ni", "Si", "Sc", "Sc", "Si", "Ni", "Si", "Ni", "Sc", "Sc", "Ni", "Si", "Si", "Ni", "Sc", "Sc", "Ni", "Si", "Si", "Ni", "Sc", "Sc", "Ni", "Si", "Si", "Ni", "Sc", "Sc", "Ni", "Si", "Si", "Ni", "Sc", "Sc"], "cartesian_positions_angstrom": [[-2.203, 2.853, -14.437], [-6.183, 6.076, -14.333], [-2.898, 0.682, -14.017], [-6.879, 3.883, -13.924], [-3.917, 4.738, -13.399], [-0.17, 1.426, -13.244], [-4.993, 0.56, -12.722], [-1.366, 3.989, -12.609], [-5.58, 2.756, -12.395], [-2.034, 6.206, -12.17], [-6.796, 5.167, -11.63], [-2.958, 1.928, -11.548], [-4.26, 6.113, -10.865], [-0.672, 0.547, -10.662], [-0.523, 2.892, -10.555], [-4.554, 3.761, -10.494], [-5.942, 1.402, -10.124], [-2.077, 4.941, -9.933], [-3.91, 6.6, -8.42], [-0.084, 6.599, -8.388], [-5.734, 3.376, -8.299], [-1.84, 3.106, -8.185], [-7.674, 4.392, -7.461], [-3.798, 4.366, -7.46], [-5.79, 1.076, -7.465], [-1.984, 0.947, -7.438], [-5.77, 1.11, -5.104], [0.0, 4.442, -5.104], [-1.923, 1.11, -5.104], [-3.846, 4.442, -5.104], [-3.846, 2.221, -4.318], [-5.77, 5.552, -4.318], [0.0, 2.221, -4.318], [-1.923, 5.552, -4.318], [-3.846, 2.221, -1.963], [-5.77, 5.552, -1.963], [0.0, 2.221, -1.963], [-1.923, 5.552, -1.963], [-1.923, 3.331, -1.178], [-3.846, 6.662, -1.178], [-5.77, 3.331, -1.178], [0.0, 6.662, -1.178], [-1.923, 3.331, 1.178], [-3.846, 6.662, 1.178], [-5.77, 3.331, 1.178], [0.0, 6.662, 1.178], [0.0, 4.442, 1.963], [-1.923, 1.11, 1.963], [-3.846, 4.442, 1.963], [-5.77, 1.11, 1.963], [0.0, 4.442, 4.318], [-1.923, 1.11, 4.318], [-3.846, 4.442, 4.318], [-5.77, 1.11, 4.318], [-5.77, 5.552, 5.104], [0.0, 2.221, 5.104], [-1.923, 5.552, 5.104], [-3.846, 2.221, 5.104], [-3.853, 2.248, 7.447], [-0.004, 2.22, 7.47], [-1.892, 5.538, 7.468], [-5.777, 5.548, 7.471], [-3.824, 0.016, 8.146], [-1.928, 3.309, 8.276], [-5.783, 3.327, 8.279], [-7.684, 0.009, 8.293], [-3.799, -0.007, 10.46], [-1.955, 3.294, 10.649], [-5.794, 3.351, 10.659], [-7.692, 0.01, 10.685], [-3.858, 4.515, 11.357], [-5.646, 1.083, 11.386], [-0.066, 4.451, 11.456], [-1.999, 1.019, 11.547], [-7.678, 2.178, 13.068], [-3.648, 4.928, 13.668], [-1.339, 4.373, 13.687], [-5.221, 1.13, 13.732], [-1.794, 0.073, 13.917], [-5.49, 3.423, 13.992], [-6.869, 5.744, 14.74], [-2.973, 2.525, 14.756], [-3.908, 6.62, 15.122], [-0.36, 3.267, 15.537], [-0.926, 1.062, 15.751], [-4.745, 4.506, 15.968], [-5.79, 1.874, 16.362], [-2.042, 5.228, 16.541], [-3.059, 1.135, 17.112], [-6.876, 4.404, 17.125], [-7.508, 6.591, 17.465], [-3.716, 3.318, 17.575], [-0.861, 2.522, 18.151], [-4.834, 5.889, 18.27], [-1.924, 0.021, 18.813], [-5.843, 3.23, 18.825], [-2.6, 4.497, 19.231], [-6.566, 1.055, 19.272], [-3.616, 1.862, 19.836], [-7.611, 5.214, 19.918], [-4.677, 4.364, 20.509], [-0.934, 1.173, 20.574], [-5.38, 6.557, 20.936], [-1.641, 3.35, 20.994], [-6.394, 2.534, 21.544], [-2.685, 5.873, 21.65], [-7.457, 0.03, 22.226], [-3.701, 3.216, 22.284], [-0.454, 4.496, 22.623], [-4.401, 1.048, 22.7], [-1.461, 1.87, 23.295], [-5.466, 5.18, 23.352], [-2.525, 4.374, 23.923], [-6.461, 1.183, 23.985], [-3.235, 6.554, 24.344], [-7.165, 3.36, 24.398], [-4.226, 2.534, 25.011], [-0.533, 5.869, 25.025]]}}], "notes_on_the_results": {"notes": ["at electron barriers under 0.11 eV the Fermi level is inside r²SCAN's own conduction band, whose electrons may hold the barrier up", "the search could add or remove atoms at the chemical potentials given, as if from a reservoir, and the interface energy includes what that gained; had the two crystals been their only source, with pure elements left over, the same cells would give 1.39 J/m², or less if those elements reacted in turn"]}, "run_times": ["structure search with the learned potential PET-MAD, 4 runs (104 to 118 atoms): 451 to 806 s each on 16 vCPUs (AMD EPYC, Intel Xeon).", "r²SCAN relaxation in our DFT code, 4 runs (104 to 118 atoms): 60 to 141 s each on 16 vCPUs (AMD EPYC).", "r²SCAN single point in our DFT code (116 atoms): 306 s on 16 vCPUs (AMD EPYC).", "r²SCAN single point in our DFT code, 3 runs (104 to 118 atoms): 97 to 212 s each on 16 vCPUs (AMD EPYC, Intel Xeon)."]}